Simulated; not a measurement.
{"formula": "LaMn2Al10", "space_group": "Cmcm", "property": "relaxed structure and formation energy", "method": {"name": "r²SCAN", "program": "dft", "known_error": "On magnetic metals in our tests, it missed measured formation enthalpies by 0.08 eV per atom and volumes by 2% on average. Its competing phases and elements may have used any of our builds. Put on one zero, their energies agreed within 0.13 meV per atom in nine of ten, but about one magnetic run in fifty ended in another state."}, "notes": ["A learned potential took the relaxation's first steps, and DFT finished it. No distortion of lower symmetry was looked for, except any that an order of spins or orbitals brings, so the crystal may be unstable against one.", "The hull is built from a list of measured and predicted phases of these elements, in the same method. Most of those were relaxed by a learned potential and then loosely by DFT, which in a few left the potential's cell as it was.", "In our tests the cohesive energies of 22 transition metals missed by 0.4 eV per atom on average, and a compound carries its elements' errors in proportion.", "The states at the Fermi level are averaged over about 0.1 eV.", "A label such as Al1 counts that element's sites, in the structure's order.", "The formation energy is relative to double hcp La, antiferromagnetic δ-Mn (lower in r²SCAN than its usual form) and fcc Al.", "Our list of phases has no other structure of this formula, so none was compared.", "r²SCAN can give a metal moments that are too large, or that the real one lacks, and can choose the wrong order."], "values": {"formation_energy_eV_per_atom": -0.294, "energy_above_hull_meV_per_atom": 0, "cohesive_energy_eV_per_atom": 3.86, "band_gap_eV": 0.0, "states_at_fermi_level_per_eV_per_atom": 0.37, "unenhanced_sommerfeld_coefficient_mJ_per_K2_per_mol_of_atoms": 0.88, "density_g_per_cm3": 3.97, "volume_Å3_per_atom": 16.68, "magnetic_order": "antiferromagnetic", "kind_of_order_is_decided_in_this_method": true, "net_moment_μB_per_formula_unit": 0.0, "dimensions_of_bonding": 3, "is_polar": false, "nearest_neighbours_Å": {"Mn–Al": 2.59, "Al–Al": 2.61, "La–Al": 3.19}, "neighbours": {"La": "16 Al at 3.19 to 3.59 Å and 4 Mn at 3.51 Å", "Mn": "10 Al at 2.59 to 2.78 Å and 2 La at 3.51 Å [icosahedron]", "Al1": "2 Mn at 2.59 Å, 8 Al at 2.71 to 2.87 Å and 2 La at 3.35 Å [distorted icosahedron]", "Al2": "8 Al at 2.61 to 2.91 Å, 2 Mn at 2.62 Å and 2 La at 3.24 and 3.25 Å [distorted icosahedron]", "Al3": "8 Al at 2.61 to 3.06 Å, 2 Mn at 2.67 Å and 1 La at 3.26 Å", "Al4": "9 Al at 2.67 to 3.06 Å, 2 Mn at 2.78 Å and 1 La at 3.19 Å", "Al5": "2 Mn at 2.59 Å, 8 Al at 2.67 to 2.83 Å and 2 La at 3.31 and 3.59 Å [distorted icosahedron]"}, "lowest_mixture_of_other_formulas": [{"formula": "Mn3Al10", "space_group": "P6_3/mmc", "share_of_atoms": 0.667, "formation_energy_eV_per_atom": -0.214, "structure_is_from": "the Materials Project"}, {"formula": "La3Al11", "space_group": "Immm", "share_of_atoms": 0.179, "formation_energy_eV_per_atom": -0.414, "structure_is_from": "the Materials Project"}, {"formula": "LaAl3", "space_group": "P6_3/mmc", "share_of_atoms": 0.154, "formation_energy_eV_per_atom": -0.481, "structure_is_from": "the Materials Project"}], "energy_above_that_mixture_meV_per_atom": -4}, "structure": {"cell": {"a": 9.107, "b": 10.352, "c": 9.2}, "sites": [["La", "4c", 0, 0.1197, 0.25], ["Mn", "8d", 0.25, 0.25, 0], ["Al", "8e", 0.231, 0, 0], ["Al", "8f", 0, 0.1633, 0.6003], ["Al", "8f", 0, 0.3785, 0.0475], ["Al", "8g", 0.1495, 0.6274, 0.25], ["Al", "8g", 0.2333, 0.3643, 0.25]], "relaxed_in": "r²SCAN", "before_relaxation": {"source": "a guess, made by putting other elements into another crystal's structure, and relaxing or resizing it with learned potentials", "space_group": "Cmcm", "cell": {"a": 9.062, "b": 10.34, "c": 9.162}, "sites": [["La", "4c", 0, 0.1229, 0.25], ["Mn", "8d", 0.25, 0.25, 0], ["Al", "8e", 0.2318, 0, 0], ["Al", "8f", 0, 0.1629, 0.6007], ["Al", "8f", 0, 0.3769, 0.0491], ["Al", "8g", 0.1491, 0.6297, 0.25], ["Al", "8g", 0.2303, 0.3644, 0.25]]}}, "notes_on_the_results": {"notes": ["The relaxed crystal is itself among the listed phases, one built by analogy with a form of CeFe₂Al₁₀."]}, "run_times": {"relaxation_and_ground_state": ["The learned potential PET-OMat, first guess at the structure, which DFT may not use (26 atoms): 11 s on 4 vCPUs (AMD EPYC).", "r²SCAN single point, 2 runs (26 atoms, 32 k-points, spin-polarised): 21 to 27 s each on 4 vCPUs (AMD EPYC).", "r²SCAN single point, 24 runs: from 8 s (26 atoms, 108 k-points, light settings) to 34 s (52 atoms, 120 k-points, spin-polarised) on 16 vCPUs (AMD EPYC), summing to 7.7 min.", "r²SCAN relaxation, 3 runs (spin-polarised): from 24 s (26 atoms, 108 k-points, 6 steps) to 37 s (52 atoms, 54 k-points, 5 steps) on 16 vCPUs (AMD EPYC), summing to 87 s.", "r²SCAN single point with band energies (52 atoms, 120 k-points, bands at 84 k-points, spin-polarised): 2.0 min on 16 vCPUs (AMD EPYC).", "Together these used 3.0 vCPU-hours."]}}